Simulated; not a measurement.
{"formula": "Zr11VO24", "space_group": "Pmm2", "property": "dielectric response", "method": {"name": "r²SCAN+U (U = 1 eV on V) finite displacements for the vibrations and the Born charges, by forces and Berry phases, and HSE06 perturbation theory for the electronic permittivity, at 0 K, in its magnetic order", "program": "dft", "known_error": "In our tests of this method on magnetic insulators in which HSE06 gave a value, most of them with a U, the electronic permittivity was typically 5% from the measured one (12 crystals, whose mean errors reached 10%), and the static one typically 7% (15, many measured at room temperature, whose mean errors reached 21%)."}, "notes": ["Perturbation theory here doesn't take r²SCAN with spin, so the electronic permittivity is HSE06's, on the same structure.", "But for a few atoms, the crystal's cell is nearly 6 copies of a smaller one. The smaller cell's bands and phonon branches are folded into this one's zone, so a gap may be direct, or a state or mode lie at Γ, only by that folding.", "The indices and the reflectance, at normal incidence, hold well below the gap and above the vibrations, and the polarisability is by Clausius and Mossotti's relation. A single permittivity is a mean over directions, and the single index and the reflectance follow from the mean electronic permittivity. The principal indices are listed lowest first, and the birefringence is their spread.", "Tensors have x along a and y in the plane of a and b, and a Born tensor is that of the atom at its site's listed position, with a row for each direction of the field. An element's sites are numbered in the structure's order.", "The listed frequencies are harmonic, at Γ and transverse, with each degenerate set given once. Stability away from Γ wasn't calculated.", "The static permittivity is for a cell that keeps its shape, so it leaves out any part from a piezoelectric strain.", "The remaining notes are on the crystal's structure and ground state.", "r²SCAN+U can choose the wrong magnetic order, or give one to a crystal that really has none.", "A U can give moments to a compound with one d electron that really has none, as it does the metal SrVO₃, and VO₂, whose ions really pair."], "caution": "Some of these results are doubtful; see the notes after them.", "structure": {"cell": {"a": 7.225, "b": 10.686, "c": 5.226}, "sites": [["Zr", "1a", 0, 0, 0], ["Zr", "2f", 0.2555, 0.5, 0.4642], ["Zr", "2g", 0, 0.3344, 0.9618], ["Zr", "2h", 0.5, 0.3257, 0.9707], ["Zr", "4i", 0.2472, 0.1671, 0.4772], ["V", "1c", 0.5, 0, 0.9427], ["O", "1b", 0, 0.5, 0.1656], ["O", "1b", 0, 0.5, 0.6552], ["O", "1d", 0.5, 0.5, 0.1536], ["O", "1d", 0.5, 0.5, 0.6616], ["O", "2e", 0.2094, 0, 0.3048], ["O", "2e", 0.2686, 0, 0.8044], ["O", "2g", 0, 0.1573, 0.6864], ["O", "2g", 0, 0.1771, 0.1804], ["O", "2h", 0.5, 0.1447, 0.1534], ["O", "2h", 0.5, 0.1729, 0.6595], ["O", "4i", 0.2469, 0.333, 0.7689], ["O", "4i", 0.267, 0.3306, 0.2686]], "relaxed_in": "r²SCAN+U (U = 1 eV on V)", "starting_structure": "a calculated one from the Alexandria database"}, "values": {"static_permittivity": 52.8, "electronic_permittivity": 4.85, "ionic_permittivity": 48.0, "refractive_index": 2.2, "principal_refractive_indices": [2.125, 2.238, 2.241], "birefringence": 0.115, "reflectance_below_the_gap": 0.141, "electronic_polarisability_Å3_per_formula_unit": 54.1, "static_permittivity_tensor": [[74.4, 0, 0], [0, 65.1, 0], [0, 0, 19.0]], "electronic_permittivity_tensor": [[5.01, 0, 0], [0, 5.02, 0], [0, 0, 4.52]], "born_charges_e": [{"site": "Zr1", "mean": 5.6, "tensor": [[6.21, 0, 0], [0, 5.54, 0], [0, 0, 5.06]]}, {"site": "Zr2", "mean": 5.48, "tensor": [[5.8, 0, -0.11], [0, 5.84, 0], [-0.07, 0, 4.81]]}, {"site": "Zr3", "mean": 5.42, "tensor": [[5.63, 0, 0], [0, 5.77, -0.13], [0, -0.28, 4.85]]}, {"site": "Zr4", "mean": 5.5, "tensor": [[5.64, 0, 0], [0, 5.96, 0.19], [0, 0.43, 4.91]]}, {"site": "Zr5", "mean": 5.43, "tensor": [[5.62, 0.2, 0.34], [0.24, 5.69, 0.16], [0.04, 0.02, 4.97]]}, {"site": "V", "mean": 4.9, "tensor": [[5.54, 0, 0], [0, 4.96, 0], [0, 0, 4.2]]}, {"site": "O1", "mean": -2.77, "tensor": [[-2.09, 0, 0], [0, -3.76, 0], [0, 0, -2.46]]}, {"site": "O2", "mean": -2.76, "tensor": [[-3.68, 0, 0], [0, -2.15, 0], [0, 0, -2.44]]}, {"site": "O3", "mean": -2.76, "tensor": [[-2.04, 0, 0], [0, -3.84, 0], [0, 0, -2.4]]}, {"site": "O4", "mean": -2.73, "tensor": [[-3.77, 0, 0], [0, -2.05, 0], [0, 0, -2.38]]}, {"site": "O5", "mean": -2.73, "tensor": [[-1.95, 0, -0.77], [0, -3.89, 0], [-0.57, 0, -2.35]]}, {"site": "O6", "mean": -2.65, "tensor": [[-4.07, 0, -0.35], [0, -1.72, 0], [-0.3, 0, -2.16]]}, {"site": "O7", "mean": -2.73, "tensor": [[-3.58, 0, 0], [0, -2.07, 0.08], [0, 0.2, -2.55]]}, {"site": "O8", "mean": -2.7, "tensor": [[-2.12, 0, 0], [0, -3.51, 0.29], [0, 0.39, -2.48]]}, {"site": "O9", "mean": -2.57, "tensor": [[-1.77, 0, 0], [0, -3.47, -0.39], [0, -0.56, -2.46]]}, {"site": "O10", "mean": -2.71, "tensor": [[-3.61, 0, 0], [0, -2.04, -0.17], [0, -0.08, -2.47]]}, {"site": "O11", "mean": -2.71, "tensor": [[-3.58, 0.03, 0.1], [0.01, -2.13, -0.01], [0.06, 0.01, -2.43]]}, {"site": "O12", "mean": -2.74, "tensor": [[-2.07, -0.02, 0.23], [-0.02, -3.67, 0.03], [0.27, -0.01, -2.49]]}], "infrared_active_frequencies_cm-1": [75, 82, 91, 93, 103, 120, 121, 122, 128, 129, 138, 147, 151, 161, 163, 169, 178, 185, 185, 193, 208, 214, 219, 226, 229, 231, 236, 245, 247, 248, 255, 256, 270, 273, 281, 285, 285, 302, 302, 309, 317, 318, 326, 328, 348, 356, 370, 377, 381, 388, 391, 398, 411, 428, 433, 439, 440, 459, 463, 517, 528, 530, 537, 539, 544, 556, 556, 561, 564, 567, 578, 586, 593, 607, 616, 647, 650, 654, 678, 698, 703, 708, 714, 719, 723, 743, 759], "permittivity_that_each_adds": [16.1, 5.1, 0.13, 3.93, 0.05, 0.37, 0.18, 0.17, 7.67, 0.57, 0.2, 1.67, 0.09, 0.0, 0.41, 0.0, 0.07, 0.8, 0.11, 0.0, 0.36, 0.01, 0.05, 0.01, 0.25, 0.03, 0.06, 0.02, 0.2, 0.01, 0.27, 0.01, 0.02, 0.33, 0.01, 0.0, 0.02, 0.05, 0.01, 0.2, 0.27, 0.05, 0.36, 0.0, 1.38, 0.0, 0.36, 1.09, 0.52, 0.76, 0.01, 0.08, 0.02, 0.1, 0.03, 0.0, 0.0, 1.56, 1.55, 0.08, 0.09, 0.02, 0.02, 0.01, 0.01, 0.03, 0.0, 0.0, 0.02, 0.0, 0.0, 0.0, 0.0, 0.0, 0.0, 0.0, 0.0, 0.01, 0.0, 0.0, 0.0, 0.0, 0.0, 0.0, 0.02, 0.0, 0.01], "other_optical_frequencies_cm-1": [70, 109, 113, 124, 170, 207, 223, 251, 277, 330, 386, 414, 502, 550, 570, 585, 623, 739], "highest_polar_longitudinal_frequency_cm-1": 790}, "ground_state": {"method": "r²SCAN+U", "program": "dft", "energy_above_hull_meV_per_atom": 41, "magnetic_order": "ferromagnetic", "kind_of_order_is_decided_in_this_method": false}, "notes_on_the_results": {"notes": ["Those differ slightly, which adds to the error of any difference between the runs, and can by itself fail a check.", "Of the 48.0 that the ions add to the mean permittivity, 16.1 comes from the vibration at 75 cm⁻¹ (kinetic energy 54% O and 43% Zr), 7.67 from that at 128 cm⁻¹ (58% O and 41% Zr) and 5.10 from that at 82 cm⁻¹ (70% Zr and 27% O). The polar vibrations' mean frequency, weighted by what each adds and taken over inverse squares, is 99 cm⁻¹.", "The lowest optical vibration's kinetic energy is 84% Zr and 16% O, and the highest one's 92% O.", "Where the gap without exact exchange is narrow or closed, as it is here, HSE06's electronic permittivity can be far off.", "For comparison, the crystal was relaxed again and calculated wholly in PBEsol, with a U of 2.4 eV on V. Its volume there is 1.8% smaller. Its gap on the k-mesh is then 1.44 eV. That gives a mean electronic permittivity of 5.74 and a static one of 54.2, with the lowest vibration at 70 cm⁻¹. That relaxation, and any run in PBEsol with phonons or Berry phases, count in this record's times, but not in its values.", "The remaining notes are on the crystal's structure and ground state.", "Another structure of this formula, one from the Materials Project in space group P1, lies 20 meV per atom below the crystal.", "The magnetic order is undecided, since the lowest states are too close to rank with confidence.", "The gap depends on the order: in r²SCAN+U and on the same k-points, another state, with opposed spins and no net moment, has a gap that is 0.10 eV wider."]}, "run_times": {"this_property": ["r²SCAN+U finite-difference Γ-point phonons with their ground state (36 atoms, 60 k-points, spin-polarised): 31 min on 16 vCPUs (AMD EPYC).", "r²SCAN+U single point with Berry-phase polarisation, 73 runs (36 atoms, 140 k-points, spin-polarised): 37 s to 4.6 min each on 16 vCPUs, summing to 2.3 h.", "HSE06 single point (36 atoms, 24 k-points, spin-polarised): 11 min on 16 vCPUs (AMD EPYC).", "HSE06 DFPT permittivity and Born charges with their ground state (36 atoms, 24 k-points, further k-points of its own for the field's response, spin-polarised): 18 min on 32 vCPUs (Intel Xeon).", "r²SCAN+U finite-difference Γ-point phonons with their ground state (36 atoms, 210 k-points, spin-polarised): 3.9 h on 16 vCPUs (Intel Xeon).", "PBEsol+U single point, 2 runs (36 atoms, 36 k-points, spin-polarised): 42 to 52 s each on 4 vCPUs (AMD EPYC).", "PBEsol+U single point (36 atoms, 108 k-points, spin-polarised): 36 s on 16 vCPUs (AMD EPYC).", "PBEsol+U search for the lowest filling of the orbitals (36 atoms, 8 k-points, spin-polarised, light settings): 68 s on 4 vCPUs (AMD EPYC).", "PBEsol+U relaxation (36 atoms, 36 k-points, spin-polarised, 7 steps): 43 s on 16 vCPUs (AMD EPYC).", "PBEsol+U single point with band energies, 3 runs (36 atoms, 108 k-points, spin-polarised): from 45 s (bands at 23 k-points) to 67 s (bands at 42 k-points) on 16 vCPUs (AMD EPYC), summing to 3.0 min.", "PBEsol+U DFPT Γ-point phonons, permittivity and Born charges with their ground state (36 atoms, 36 k-points, further k-points of its own for the field's response, spin-polarised): 7.1 min on 16 vCPUs (Intel Xeon).", "PBEsol+U DFPT Γ-point phonons with their ground state (36 atoms, 140 k-points, spin-polarised): 19 min on 16 vCPUs (AMD EPYC).", "Together these used 129 vCPU-hours."]}}